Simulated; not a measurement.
{"formula": "SrPb3Br8", "space_group": "R-3m", "property": "spin–orbit splittings at the band edges", "method": {"name": "r²SCAN with spin–orbit coupling", "program": "dft", "known_error": "In our tests on 11 semiconductors with no atom heavier than tellurium, r²SCAN's split-off energies were typically 5% under the measured ones (in Carrier and Wei, arXiv:cond-mat/0403409), while its gaps are usually too narrow, and its spin splittings have had only one test against measurement (Sakano et al., arXiv:1205.3005)."}, "notes": ["The bands, and so the gap, were made self-consistent with spin–orbit coupling, with no atom moved.", "The crystal has an inversion, which with time reversal keeps every level twofold, so no band's spins are split.", "Coordinates of k are in the reciprocal axes of the conventional cell.", "The remaining notes are on the crystal's structure and ground state.", "Without spin–orbit coupling, the gap in r²SCAN+rVV10 of a halide of Tl or Pb is typically about 10% too narrow.", "With spin–orbit coupling a gap in r²SCAN+rVV10 is usually too narrow, so it needn't be nearer the real one than the gap without."], "values": {"r²SCAN_gap_without_the_coupling_eV": 3.2, "r²SCAN_gap_with_the_coupling_eV": 2.65, "valence_top_at": "zone-boundary point k = (0, 0.5, 1)", "conduction_bottom_at": "Γ", "valence_spin_splitting_meV": 0, "valence_spin_splitting_coefficient_α_eV_Å": 0, "conduction_spin_splitting_meV": 0, "conduction_spin_splitting_coefficient_α_eV_Å": 0}, "structure": {"cell": {"a": 8.973, "c": 18.264}, "sites": [["Sr", "3a", 0, 0, 0], ["Pb", "9e", 0.5, 0, 0], ["Br", "6c", 0, 0, 0.2447], ["Br", "18h", 0.1662, 0.8338, 0.5794]], "relaxed_in": "r²SCAN+rVV10", "starting_structure": "a calculated one from the Alexandria database"}, "ground_state": {"method": "r²SCAN+rVV10", "program": "dft", "energy_above_hull_meV_per_atom": 42, "magnetic_order": "none"}, "notes_on_the_results": {"notes": ["Without the coupling, neither edge is a threefold level that lies clear of the other bands, so no split-off energy is given."]}, "run_times": {"this_property": ["r²SCAN single point, 2 runs (12 atoms): 8 s (3×3×3 k-mesh) and 9 s (108 k-points) on 4 vCPUs (AMD EPYC).", "r²SCAN single point with band energies, 2 runs (12 atoms, 3×3×3 k-mesh): 16 s (bands at 42 k-points) and 16 s (bands at 31 k-points) on 4 vCPUs (AMD EPYC).", "r²SCAN+SOC single point with band energies (12 atoms, 3×3×3 k-mesh, with a search for the band edges over many further k-points): 10 s on 16 vCPUs (AMD EPYC).", "Together these used 5.9 vCPU-minutes."]}}